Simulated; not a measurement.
{"formula": "PdAsS", "space_group": "Pca2_1", "property": "Bader charges", "method": {"name": "r²SCAN, with Bader's analysis of the density", "program": "our DFT code", "known_error": "In our tests on over 100 crystals, our DFT code's and VASP's mean charges of an element differed by 0.01 e in the median, and by about 0.3 e at most, in perchlorates, where our DFT code's match a calculation with all the electrons."}, "notes": ["A Bader charge is not an oxidation state: in a salt it's usually smaller, and in an alloy it also counts how the atoms share the space.", "Our own script averages the atoms' charges, and gives any maximum of the density on a bond between two like atoms of a non-metal or metalloid to those atoms.", "Electrons between the atoms, as in an electride, count as an atom's unless the density has a maximum there."], "caution": "The crystal's structure or ground state is in some doubt; see the notes after the results.", "values": {"mean_charges_e": {"Pd": 0.15, "As": 0.39, "S": -0.55}, "mean_basin_volumes_Å3": {"Pd": 16.5, "As": 17.8, "S": 19.5}}, "structure": {"cell": {"a": 5.995, "b": 5.987, "c": 5.994}, "sites": [["Pd", "4a", -0.001, 0.2492, 0], ["As", "4a", 0.1111, 0.6366, 0.1129], ["S", "4a", 0.106, 0.1419, 0.3966]], "relaxed_in": "r²SCAN", "starting_structure": "a calculated one from the Alexandria database"}, "ground_state": {"method": "r²SCAN", "program": "our DFT code", "energy_above_hull_meV_per_atom": 12, "magnetic_order": "none"}, "notes_on_the_results": {"notes": ["The remaining notes are on the crystal's structure and ground state.", "The crystal lies 12 meV per atom above another structure of this formula, a measured one (COD 9012262) in space group P2_13."]}, "run_times": {"this_property": ["Our DFT code, r²SCAN single point with Bader charges (12 atoms, 432 k-points): 24 s on 16 vCPUs (AMD EPYC)."]}}